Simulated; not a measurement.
{"formula": "CaMg4In15", "space_group": "P4/mmm", "property": "relaxed structure and formation energy", "method": {"name": "r²SCAN", "program": "dft", "known_error": "On alloys and other crystals with few anions or none in our tests, it missed measured formation enthalpies by 0.05 eV per atom and volumes by 1.5% on average. Its competing phases and elements may have used any of our builds. Put on one zero, their energies agreed within 0.13 meV per atom in nine of ten, but about one magnetic run in fifty ended in another state."}, "notes": ["A learned potential took the relaxation's first steps, and DFT finished it. No distortion of lower symmetry was looked for, except any that an order of spins or orbitals brings, so the crystal may be unstable against one.", "The hull is built from a list of measured and predicted phases of these elements, in the same method. Most of those were relaxed by a learned potential and then loosely by DFT, which in a few left the potential's cell as it was.", "The states at the Fermi level are averaged over about 0.1 eV.", "A label such as Mg1 counts that element's sites, in the structure's order.", "The formation energy is relative to fcc Ca, hcp Mg and tetragonal In.", "Our list of phases has no other structure of this formula, so none was compared."], "structure": {"cell": {"a": 4.618, "c": 23.053}, "sites": [["Ca", "1a", 0, 0, 0], ["Mg", "2g", 0, 0, 0.2016], ["Mg", "2g", 0, 0, 0.4012], ["In", "1c", 0.5, 0.5, 0], ["In", "2e", 0, 0.5, 0.5], ["In", "2h", 0.5, 0.5, 0.2026], ["In", "2h", 0.5, 0.5, 0.4012], ["In", "4i", 0, 0.5, 0.1051], ["In", "4i", 0, 0.5, 0.3016]], "relaxed_in": "r²SCAN", "before_relaxation": {"source": "a calculated one from the Alexandria database", "space_group": "P4/mmm", "cell": {"a": 4.636, "c": 23.543}, "sites": [["Ca", "1a", 0, 0, 0], ["Mg", "2g", 0, 0, 0.1993], ["Mg", "2g", 0, 0, 0.3995], ["In", "1c", 0.5, 0.5, 0], ["In", "2e", 0, 0.5, 0.5], ["In", "2h", 0.5, 0.5, 0.2016], ["In", "2h", 0.5, 0.5, 0.4005], ["In", "4i", 0, 0.5, 0.1031], ["In", "4i", 0, 0.5, 0.3002]]}}, "values": {"formation_energy_eV_per_atom": -0.136, "energy_above_hull_meV_per_atom": 20, "cohesive_energy_eV_per_atom": 2.38, "band_gap_eV": 0.0, "states_at_fermi_level_per_eV_per_atom": 0.4, "unenhanced_sommerfeld_coefficient_mJ_per_K2_per_mol_of_atoms": 0.94, "density_g_per_cm3": 6.28, "volume_Å3_per_atom": 24.58, "magnetic_order": "none", "dimensions_of_bonding": 3, "is_polar": false, "nearest_neighbours_Å": {"Mg–In": 3.21, "In–In": 3.22, "Ca–In": 3.27}, "neighbours": {"Ca": "12 In (4 at 3.27 and 8 at 3.35 Å) [cuboctahedron]", "Mg1 and Mg2": "12 In at 3.21 to 3.27 Å [cuboctahedron]", "In1": "4 Ca at 3.27 Å and 8 In at 3.35 Å [cuboctahedron]", "In2, In3, In4 and In6": "4 Mg at 3.24 to 3.27 Å and 8 In at 3.22 to 3.27 Å [cuboctahedron]", "In5": "2 Mg at 3.21 Å, 8 In (2 at 3.22, 4 at 3.27 and 2 at 3.35 Å) and 2 Ca at 3.35 Å [cuboctahedron]"}, "lowest_mixture_of_other_formulas": [{"formula": "Mg2In5", "space_group": "P4/mbm", "share_of_atoms": 0.7, "formation_energy_eV_per_atom": -0.096, "structure_is_by_analogy": true}, {"formula": "CaIn2", "space_group": "P6_3/mmc", "share_of_atoms": 0.15, "formation_energy_eV_per_atom": -0.594, "structure_is_from": "the Materials Project"}, {"formula": "In", "share_of_atoms": 0.15}], "energy_above_that_mixture_meV_per_atom": 20}, "notes_on_the_results": {"notes": ["The relaxed crystal is itself among the listed phases, one from Alexandria.", "No lower state came from starting with parallel or opposed spins."]}, "run_times": {"relaxation_and_ground_state": ["The learned potential PET-MAD, first guess at the structure, which DFT may not use (20 atoms): 12 s on 4 vCPUs (AMD EPYC).", "r²SCAN single point, 9 runs (20 atoms): from 17 s (64 k-points, light settings) to 32 s (64 k-points, spin-polarised, light settings) on 4 vCPUs (AMD EPYC), summing to 4.2 min.", "r²SCAN single point, 3 runs (20 atoms): from 21 s (400 k-points) to 27 s (64 k-points, spin-polarised, light settings) on 16 vCPUs (AMD EPYC), summing to 72 s.", "r²SCAN relaxation, 2 runs (20 atoms): 11 s (98 k-points, 5 steps) and 33 s (400 k-points, 4 steps) on 16 vCPUs (AMD EPYC).", "r²SCAN single point with band energies (20 atoms, 98 k-points, bands at 62 k-points): 24 s on 16 vCPUs (AMD EPYC).", "Together these used 55 vCPU-minutes."]}}